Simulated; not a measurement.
{"formula": "TaNiGe", "space_group": "Pnma", "property": "optical response and colour of a metal", "method": {"name": "r²SCAN", "program": "dft", "known_error": "In our tests on 21 metals, its reflectance near 633 nm missed the measured one by 4 percentage points in the median, but by 19 to 28 in copper, TiN and AuAl₂, and in an earlier test by 38 in VN."}, "notes": ["The spectrum is that of independent particles, without local fields or spin–orbit coupling. The free electrons' damping isn't calculated, but taken as 0.1 eV. The transitions between bands are smeared by 0.1 eV, and their lifetimes, which would smooth peaks and dips, are left out.", "A reflectance is a flat surface's at normal incidence, and the colour is that of its mirror reflection in daylight. They and ε are means over polarisations. The film is free-standing and has that mean ε, and the sunlight is AM1.5G. The sphere is far smaller than the wavelength, and a value for a range is a mean over photon energy.", "The lowest plasmon is taken as the first energy at which ε₁ rises through zero with an ε₂ under 2, or under 5 if that zero is sharp. The strongest peak of energy loss can lie far higher. Over 8 eV ε₁ often grazes zero, so the plasmon can be many eV wide, and another zero could have counted. Its energy hasn't been tested against measurement."], "structure": {"cell": {"a": 6.26, "b": 3.746, "c": 7.15}, "sites": [["Ta", "4c", 0.0146, 0.25, 0.1763], ["Ni", "4c", 0.1636, 0.25, 0.5738], ["Ge", "4c", 0.2857, 0.25, 0.8866]], "relaxed_in": "r²SCAN", "starting_structure": "a calculated one from the Materials Project"}, "values": {"unscreened_plasma_energy_of_free_electrons_eV": 2.92, "least_unscreened_plasma_energy_over_polarisations_eV": 2.65, "polarisation_of_plasmon_and_onset": "along a", "lowest_plasmon_eV": 20.81, "interband_onset_eV": null, "reflectance_percent": {"450 nm": 48, "550 nm": 48, "633 nm": 50, "650 nm": 50}, "permittivity_at_633_nm": {"ε1": 7.7, "ε2": 22}, "interband_ε2": {"0.5 eV": 58, "0.75 eV": 41, "1 eV": 22, "1.25 eV": 19, "1.5 eV": 19, "2 eV": 22, "3 eV": 16, "5 eV": 11}, "colour_CIELAB": {"L*": 75, "a*": 1, "b*": 1, "C*": 1}, "sunlight_absorbed_by_an_opaque_piece_percent": 48, "daylight_through_a_10_nm_film_percent": 23, "width_of_hyperbolic_range_eV": 0.0, "absorption_of_a_small_sphere_in_water_um2_per_um3": {"400 to 700 nm": 12, "700 to 1350 nm": 5.3}, "mean_interband_ε2_from_800_to_2500_nm": 30}, "ground_state": {"method": "r²SCAN", "program": "dft", "energy_above_hull_meV_per_atom": 0, "magnetic_order": "none"}, "notes_on_the_results": {"notes": ["The free electrons' plasma energy is 2.92 eV (3.4 along a, 2.6 along b and 2.7 along c). The plasmon is given for light polarised along a, where the crystal conducts best. That polarisation's ε₁ first rises through zero at 1.23 eV, but with an ε₂ of 22 that is too damped to count as a plasmon. The lowest zero that is sharp, or has little loss, is the plasmon at 20.81 eV.", "For light polarised along a, the ε₂ of the transitions between bands is already over 1 at 0.3 eV, the lowest energy that is looked at, so no onset is given. A clear window, in which it stays under 1 just above the plasmon, is looked for only where the plasmon lies under 5 eV.", "At 633 nm, by axis, ε is 5.4 + 15i along a, 8.1 + 20i along b and 9.6 + 32i along c. Depending on the polarisation, it reflects 44% along a, 49% along b and 57% along c, a contrast of 13 points.", "The absorption of a small sphere of it in water has no strong, clear peak between 0.5 and 5 eV, but rises to 38 μm² per μm³ by 5 eV. The sphere's plasmon needs ε₁ near −3.5 and a small ε₂.", "From 5.75 eV to 7.96 eV, ε₁ is negative for one polarisation and positive for another, and that is the widest of several such stretches. But to count as hyperbolic it has to be larger in size than ε₂ in both, and no such range is 0.05 eV wide. Within that stretch it comes nearest at 7.29 eV, where ε is 1.5 + 7.9i along a, −1.5 + 7.9i along b and 1.1 + 8.8i along c."]}, "run_times": {"this_property": ["r²SCAN single point with independent-particle optics (12 atoms, 360 k-points, 93 empty bands): 56 min on 4 vCPUs (AMD EPYC)."]}}